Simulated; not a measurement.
{"title": "an adsorbed CoBr taking Br from the terrace, and leaving as CoBr₂, on Co(0001) with 4 Br on the cell's terrace", "sort": "a metal adatom's uptake of a ligand, and its desorption", "process": "chemical etching, by neutral molecules or atoms in a vacuum, with no ions, light or solvent", "equation": "*CoBr + *Br → CoBr₂(g)", "notation": "A star marks an atom or group that is bound to the metal, and (g) one molecule in the gas. The adatom is written with every ligand that touches it, whether or not that also touches the terrace.", "surface": "Co(0001), with one Co adatom as *CoBr, and 4 further Br on the terrace in each cell (4.8 per nm²). A learned potential relaxed 240 arrangements, and DFT 3 of the lowest that have just those ligands on the adatom, a further Br near it and a whole terrace. The lowest that kept those ligands and the terrace in DFT began the search for paths. But the energies count from a form that r²SCAN+rVV10 puts about 0.10 eV lower. It came from a later check, which compared the minima that DFT had already met with any new ones that a learned potential proposed and DFT relaxed, with the further Br at any distance. Another may be lower still.", "series": [{"series": "A metal's adatom takes a ligand from the terrace and desorbs (the element that it takes: Br; the atoms of that element that it already has: 1; its other ligands, which are O atoms: 0; the atoms of that element on the cell's terrace: 4)", "what_changes": "the metal and its face", "here": "Co on Co(0001)"}, {"series": "A metal's adatom takes a ligand from the terrace and desorbs (the metal and its face: Co on Co(0001); the atoms of that element that it already has: 1; its other ligands, which are O atoms: 0; the atoms of that element on the cell's terrace: 4)", "what_changes": "the element that it takes", "here": "Br"}, {"series": "A metal's adatom takes a ligand from the terrace and desorbs (the metal and its face: Co on Co(0001); the element that it takes: Br; the atoms of that element that it already has: 1; its other ligands, which are O atoms: 0)", "what_changes": "the atoms of that element on the cell's terrace", "here": 4}], "method": {"slab": "The slab was cut from the bulk crystal, with 4 atomic layers. The lowest 2 are held at the bulk's places. For this record DFT relaxed all but the 32 held atoms of the slab's 70 (Co₆₅Br₅), in a periodic cell of 9.85 by 9.85 Å at 120° (0.84 nm²) that is 22.5 Å high.", "dft": "Plane-wave PAW DFT, with a cutoff of 510 eV (around which the plane waves fade out), a 3×3 mesh of k-points shifted from Γ by 0.5 and 0.5 of a step, Gaussian smearing of 0.2 eV and a dipole correction. Each gas is one molecule in a box, at the same cutoff. Structures were converged on r²SCAN+rVV10's own forces, to 0.03 eV/Å unless a doubt says otherwise, by our optimiser, in which a learned potential only chooses the next point. Each energy is then a single point with a search for lower electronic states, magnetic ones included. That search keeps the metal's magnetic order.", "search": "Paths were searched with the potential PET-OMat (PET-OMat-S 1.0, learned from PBE with spin), with D3(BJ) added. From 8 choices of reacting atoms it relaxed 386 poses with the bonds half made, tried to climb from 21 of them to saddles, and drove the bonds from 40 other starts, and found 39 paths, repeats included. The choices were of these sorts: with Br pulled along the terrace; with Br pulled off the terrace. 4 of the lowest paths were then tried in DFT. The record gives the lowest, preferring those without side reactions. Each saddle has a negative curvature in DFT, and was followed down on both sides. A lower path, or another reaction altogether, may exist. Beside those counts, a second search from 58 new starts, with another learned potential, offered DFT one further path. The path that is given came from it. The path leaves out a move of over 1 Å on the terrace. So a learned potential tried 94 hops, turns and uptakes, in search of a whole route, with any minima that the terrace's symmetry or an exchange of like atoms relates taken as one. DFT sized 1 route, by a few steps of relaxation at new minima, and across the proposed modes of new saddles.", "zero_point_terms": "They are harmonic, from the vibrations of 9 atoms at and around the reacting bonds, with all the others held.", "warnings": "The optimiser's points go through the program's interface for dynamics, which can warn of a trajectory's energy whenever the search jumps to an unrelated structure. A real change of electronic state at a given structure shows against its single point, and is then listed as a doubt."}, "known_errors": ["This sort of step hasn't been checked against measurements. In a related check of 14 measured bonds of H, O, Cl and I atoms to metals, r²SCAN+rVV10 overbound by a mean 12% (28% in the four with a halogen), where RPBE erred by 5%.", "In 25 such steps whose site and path were searched again, from other seeds and harder, the barrier moved by a mean 0.09 eV (16%). It fell by 0.1 to 0.2 eV in four, and rose by 0.1 to 0.5 eV in six. ", "Energies are electronic ones, extrapolated to no smearing, with no zero-point, thermal or entropy terms and no spin–orbit coupling. They hold for this slab and coverage, and the slab's size wasn't varied for this case.", "The adatom stands for one that a step edge, an ion or earlier etching has supplied, and the cost of making it isn't included. Real metals often etch through a thicker reacted layer, or as dimers and trimers, which weren't calculated."], "doubts": ["The leaving molecule has an open shell, for which semilocal DFT without spin–orbit coupling is less sure. That bears only on the energies to the gas."], "reacting_bonds": {"mechanism_searched": "The adatom binds one more Br, which may also stay bound to the terrace. The path ends at the adsorbed CoBr₂, if that has a minimum, and the desorption is then given only as an energy.", "bonds_to_form": ["Co65–Br68"], "bonds_free_to_break_or_stay": ["Co52–Br68", "Co51–Br68"]}, "outcome": "One saddle was found on the path. The step's largest rise is from the surface before the step to the products apart. The path's end is barely a minimum, and would hardly last. At the path's end the new ligand is on 3 terrace atoms.", "values": [{"quantity": "barrier", "definition": "The energy of the saddle less that of the surface before the step. The path itself starts 0.10 eV above the latter, and no saddle between those two was converged.", "eV": {"r²SCAN+rVV10": 0.11, "rev-vdW-DF2": 0.11, "RPBE": 0.13}, "agreement": "The slab's 2 methods with dispersion span 0.00 eV, or 0% of r²SCAN+rVV10's value.", "zero_point_term_to_add_eV": {"r²SCAN+rVV10": 0.0}}, {"quantity": "reverse barrier", "definition": "The energy of the saddle less that of the path's end.", "eV": {"r²SCAN+rVV10": 0.0, "rev-vdW-DF2": -0.01, "RPBE": -0.01}, "agreement": "The slab's 2 methods with dispersion span 0.01 eV.", "zero_point_term_to_add_eV": {"r²SCAN+rVV10": 0.0}}, {"quantity": "largest rise", "definition": "Each method's own largest rise from one state to a later one, between the reactants and the products, among the states that it calculated. In r²SCAN+rVV10 it's from the surface before the step to the products apart.", "eV": {"r²SCAN+rVV10": 3.11, "rev-vdW-DF2": 3.14, "RPBE": 1.72}, "agreement": "The slab's 2 methods with dispersion span 0.03 eV, or 1% of r²SCAN+rVV10's value.", "zero_point_term_to_add_eV": {"r²SCAN+rVV10": -0.02}}, {"quantity": "reaction energy", "definition": "The energy of the products apart less that of the surface before the step. It's negative where the step releases energy. The surface after is the lowest of 3 relaxed forms.", "eV": {"r²SCAN+rVV10": 3.11, "rev-vdW-DF2": 3.14, "RPBE": 1.72}, "agreement": "The slab's 2 methods with dispersion agree on the sign, and span 0.03 eV, or 1% of r²SCAN+rVV10's value. RPBE, without dispersion, has the same sign as r²SCAN+rVV10.", "zero_point_term_to_add_eV": {"r²SCAN+rVV10": -0.02}}, {"quantity": "reaction energy before anything leaves", "definition": "The energy of the path's end less that of the surface before the step. The path's end may not be the adsorbed product's lowest form.", "eV": {"r²SCAN+rVV10": 0.11, "rev-vdW-DF2": 0.12, "RPBE": 0.13}, "zero_point_term_to_add_eV": {"r²SCAN+rVV10": 0.0}}, {"quantity": "desorption energy of what leaves", "definition": "The energy of the products apart less that of the path's end. It includes the surface's relaxation afterwards, and no barrier to it was searched for. The path's end may not be the adsorbed product's lowest form.", "eV": {"r²SCAN+rVV10": 3.0, "rev-vdW-DF2": 3.02, "RPBE": 1.59}, "agreement": "The slab's 2 methods with dispersion agree on the sign, and span 0.02 eV, or 1% of r²SCAN+rVV10's value. RPBE, without dispersion, has the same sign as r²SCAN+rVV10.", "zero_point_term_to_add_eV": {"r²SCAN+rVV10": -0.02}}, {"quantity": "reaction energy to the lowest adsorbed product found", "definition": "The energy of the lowest adsorbed product of a separate search, to which no path was calculated, less that of the surface before the step. In it the adatom is on 4 terrace atoms, and has Br at 2.32 Å (on 1 terrace atom) and Br at 2.41 Å (on 2 terrace atoms).", "eV": {"r²SCAN+rVV10": -0.07, "rev-vdW-DF2": -0.2, "RPBE": 0.03}}, {"quantity": "desorption energy from the lowest adsorbed product found", "definition": "The energy of the products apart less that of this adsorbed product. No barrier to it was searched for.", "eV": {"r²SCAN+rVV10": 3.18, "rev-vdW-DF2": 3.35, "RPBE": 1.69}, "agreement": "The slab's 2 methods with dispersion agree on the sign, and span 0.17 eV, or 5% of r²SCAN+rVV10's value. RPBE, without dispersion, has the same sign as r²SCAN+rVV10."}], "rate_constants": {"about": "log₁₀ of rates in s⁻¹ over one saddle at one site, by harmonic transition-state theory. Each takes its method's energies, and r²SCAN+rVV10's quantum vibrations of the atoms that the zero-point terms cover, with those under 50 cm⁻¹ raised to that. The spread is that of the methods with dispersion. It isn't the whole error, since tunnelling, other paths, anharmonic motion and the other atoms' entropy are left out. None is given where a barrier is too low for the theory, or from a molecule that the method binds by under 3kT. They haven't been checked against measurements, and aren't rates of growth or etching.", "tables": [{"of": "From the surface before the step over the saddle. The products lie above this saddle, so the whole step can be far slower.", "rates": [{"celsius": 25, "log10_per_second": {"r²SCAN+rVV10": 10.4, "rev-vdW-DF2": 10.4, "RPBE": 10.1}, "spread_in_decades": 0.0}, {"celsius": 250, "log10_per_second": {"r²SCAN+rVV10": 11.2, "rev-vdW-DF2": 11.2, "RPBE": 11.1}, "spread_in_decades": 0.0}, {"celsius": 600, "log10_per_second": {"r²SCAN+rVV10": 11.6, "rev-vdW-DF2": 11.6, "RPBE": 11.5}, "spread_in_decades": 0.0}]}]}, "notes": ["In the surface after the step the other adsorbed Br atoms are in the lowest arrangement that was relaxed for this record, so the energies to the gas include their rearranging."], "states": {"about": "All of these are r²SCAN+rVV10's, unless a key names another method. An atom's number is its place in the cell, and a bonded neighbour is any atom within about 1.3 times the sum of the covalent radii, which at a saddle can be a mere contact. Energies count from the surface before the step, with any arriving gas far away. An imaginary wavenumber is from DFT's curvature along a direction that the optimiser's model gave, so its size is a lower limit. Atoms' moments are Hirshfeld's. Where a molecule has no bound empty level, its LUMO is a state of its box. A d band's centre is taken from 10 eV below the Fermi level to 5 eV above. The dipole is the whole cell's, and is positive where its positive end is on top.", "in_order": [{"state": "the surface before the step", "is": "a minimum", "energy_eV": 0.0, "lengths_Å": {"Co65–Br68": 3.51, "Co52–Br68": 2.45, "Co51–Br68": 2.47}, "bonded_neighbours_Å": {"Co51": "9 Co at 2.41 to 2.56, Br68 2.47", "Co52": "9 Co at 2.38 to 2.53, Br68 2.45", "Co65": "Br66 2.24, Co59 2.24, Co58 2.28, Co63 2.49, Co54 2.76", "Br68": "Co52 2.45, Co51 2.47, Co63 2.51"}, "bader_charges_e": {"Co51": 0.13, "Co52": 0.13, "Co65": 0.44, "Br68": -0.43}, "moments_muB": {"cell": 118.29, "Co51": 1.83, "Co52": 1.82, "Co65": 2.24, "Br68": 0.1}, "work_function_eV": 5.58, "d_band_centres_from_the_fermi_level_eV": {"Co51": -1.91, "Co52": -1.91, "Co65": -2.05}, "cell's_moment_by_method_muB": {"r²SCAN+rVV10": 118.3, "rev-vdW-DF2": 108.8, "RPBE": 109.9}, "dipole_e_Å": -0.2}, {"state": "the path's start", "is": "a minimum", "energy_eV": 0.1, "lengths_Å": {"Co65–Br68": 3.4, "Co52–Br68": 2.47, "Co51–Br68": 2.48}, "other_bonds_since_the_reactants": "Co55–Br69 and Co57–Br70 formed, and Co50–Br70 and Co57–Br69 parted"}, {"state": "the saddle", "is": "a saddle", "energy_eV": 0.11, "lengths_Å": {"Co65–Br68": 2.94, "Co52–Br68": 2.5, "Co51–Br68": 2.52}, "angles_deg": {"Co52–Br68–Co65": 102, "Co51–Br68–Co65": 101}, "imaginary_wavenumber_per_cm": 34, "bonded_neighbours_Å": {"Co51": "9 Co at 2.40 to 2.50, Br68 2.52", "Co52": "9 Co at 2.40 to 2.50, Br68 2.50", "Co65": "Br66 2.25, Co59 2.30, Co63 2.31, Co58 2.32", "Br68": "Co52 2.50, Co63 2.50, Co51 2.52"}, "bader_charges_e": {"Co51": 0.12, "Co52": 0.13, "Co65": 0.48, "Br68": -0.43}, "moments_muB": {"cell": 118.24, "Co51": 1.83, "Co52": 1.82, "Co65": 2.25, "Br68": 0.11}, "work_function_eV": 5.54, "dipole_e_Å": -0.18, "other_bonds_since_the_reactants": "Co55–Br69 and Co57–Br70 formed, and Co50–Br70 and Co57–Br69 parted"}, {"state": "the path's end", "is": "a minimum", "energy_eV": 0.11, "lengths_Å": {"Co65–Br68": 2.78, "Co52–Br68": 2.52, "Co51–Br68": 2.55}, "bonded_neighbours_Å": {"Co51": "9 Co at 2.40 to 2.50, Br68 2.55", "Co52": "9 Co at 2.40 to 2.50, Br68 2.52", "Co65": "Br66 2.25, Br68 2.78, Co63 2.29, Co59 2.33, Co58 2.35", "Br68": "Co63 2.52, Co52 2.52, Co51 2.55, Co65 2.78"}, "bader_charges_e": {"Co51": 0.12, "Co52": 0.12, "Co65": 0.5, "Br68": -0.44}, "moments_muB": {"cell": 118.28, "Co51": 1.83, "Co52": 1.82, "Co65": 2.25, "Br68": 0.12}, "work_function_eV": 5.49, "dipole_e_Å": -0.16, "other_bonds_since_the_reactants": "Co55–Br69 and Co57–Br70 formed, and Co50–Br70, Co54–Co65 and Co57–Br69 parted"}, {"state": "the surface after the step", "is": "a minimum", "bonded_neighbours_Å": {"Co51": "9 Co at 2.37 to 2.46", "Co52": "9 Co at 2.42 to 2.54, Br67 2.48"}, "bader_charges_e": {"Co51": -0.01, "Co52": 0.1}, "moments_muB": {"cell": 115.41, "Co51": 1.83, "Co52": 1.78}, "work_function_eV": 4.88, "cell's_moment_by_method_muB": {"r²SCAN+rVV10": 115.4, "rev-vdW-DF2": 106.6, "RPBE": 107.6}, "dipole_e_Å": 0.13}, {"state": "the leaving gas", "is": "a molecule of CoBr₂", "lengths_Å": {"Co65–Br68": 2.2}, "bonded_neighbours_Å": {"Co65": "Br68 2.20, Br66 2.20", "Br68": "Co65 2.20"}, "bader_charges_e": {"Co65": 0.94, "Br68": -0.47}, "moments_muB": {"molecule": 3.0, "Co65": 2.56, "Br66": 0.22, "Br68": 0.22}, "homo_lumo_gap_eV": {"r²SCAN+rVV10": 1.88}}]}, "structures": {"about": "Positions in Å of the reacting groups and the atoms that hold them, with the vacuum along +z. The minima and saddles are r²SCAN+rVV10's. The slab is periodic in its plane, so two bonded atoms may be printed a cell apart.", "the path's start": "Co51 8.61 4.95 12.02; Co52 7.38 7.12 12.02; Co58 4.93 2.80 11.93; Co59 3.66 5.00 11.90; Co63 6.08 4.95 12.12; Co65 4.48 4.05 13.77; Br66 4.23 4.06 16.00; Br68 7.42 5.73 14.06", "the saddle": "Co51 8.63 4.95 12.02; Co52 7.39 7.13 12.01; Co58 4.91 2.82 11.97; Co59 3.67 4.98 11.95; Co63 6.14 4.98 12.03; Co65 4.84 4.26 13.79; Br66 4.29 4.07 15.97; Br68 7.38 5.72 14.07", "the path's end": "Co51 8.63 4.95 12.02; Co52 7.39 7.13 12.01; Co58 4.91 2.83 11.98; Co59 3.68 4.97 11.97; Co63 6.15 4.99 11.98; Co65 4.95 4.32 13.81; Br66 4.26 4.09 15.94; Br68 7.34 5.70 14.09"}, "run_times": ["search for an adatom's site with the learned potential PET-OMat and D3(BJ), 2 runs (70 atoms): 302 to 338 s each on 16 vCPUs (AMD EPYC).", "r²SCAN+rVV10 relaxation, with the learned potential PET-OMat choosing the steps, 12 runs (67 to 70 atoms): 316 to 2,253 s each on 16 vCPUs (AMD EPYC, AMD EPYC 9755, Intel Xeon, Intel Xeon 6975P-C).", "r²SCAN+rVV10 single point, with a search for lower electronic states, 14 runs (67 to 70 atoms): 247 to 753 s each on 16 vCPUs (AMD EPYC, AMD EPYC 9755, Intel Xeon, Intel Xeon 6975P-C).", "r²SCAN+rVV10 relaxations of a molecule in the DFT code, from several shapes and spins (3 atoms): 2,636 s on 8 vCPUs (AMD EPYC).", "starts for a second search with the learned potential PET-OMat and D3(BJ), 2 runs (70 atoms): 101 to 149 s each on 8 vCPUs (AMD EPYC).", "searches for saddles and their ends with a learned potential, and not DFT, 7 runs (70 atoms): 10 to 48 s each on one shared H100.", "single points on a second search's paths with the learned potential PET-OMat and D3(BJ), 2 runs (70 atoms): 24 to 25 s each on 4 vCPUs (AMD EPYC).", "search for the step's paths with the learned potential PET-OMat and D3(BJ), 2 runs (70 atoms): 715 to 964 s each on 16 vCPUs (AMD EPYC).", "r²SCAN+rVV10 search for saddles and their ends in the DFT code, with the learned potential PET-OMat choosing the steps (70 atoms): 3,177 s on 16 vCPUs (AMD EPYC).", "relaxations with the learned potential PET-OMat and D3(BJ) (67 atoms): 199 s on 8 vCPUs (AMD EPYC).", "r²SCAN+rVV10 relaxation of a molecule in the DFT code, with the learned potential PET-MAD choosing the steps, 2 runs (3 atoms): 65 s each on 8 vCPUs (AMD EPYC).", "r²SCAN+rVV10 single point of a molecule in the DFT code, with a search for lower electronic states, 2 runs (3 atoms): 40 to 85 s each on 8 vCPUs (AMD EPYC).", "rev-vdW-DF2 single point of a molecule in the DFT code, with a search for lower electronic states (3 atoms): 26 s on 8 vCPUs (AMD EPYC).", "RPBE single point of a molecule in the DFT code, with a search for lower electronic states (3 atoms): 12 s on 8 vCPUs (AMD EPYC).", "rev-vdW-DF2 single point, with a search for lower electronic states, 2 runs (70 atoms): 227 to 274 s each on 16 vCPUs (AMD EPYC 9755, Intel Xeon 6975P-C).", "RPBE single point, with a search for lower electronic states, 2 runs (70 atoms): 248 to 253 s each on 16 vCPUs (AMD EPYC 9755, Intel Xeon 6975P-C).", "rev-vdW-DF2 single points on 3 structures in the DFT code, with a search for lower electronic states (70 atoms): 563 s on 16 vCPUs (AMD EPYC).", "RPBE single points on 3 structures in the DFT code, with a search for lower electronic states (70 atoms): 712 s on 16 vCPUs (AMD EPYC).", "r²SCAN+rVV10 force constants by finite differences in the DFT code, 4 runs (67 to 70 atoms): 1,729 to 4,798 s each on 16 vCPUs (AMD EPYC, AMD EPYC 9755).", "r²SCAN+rVV10 force constants by finite differences in the DFT code (3 atoms): 145 s on 8 vCPUs (AMD EPYC).", "relaxations with a learned potential, and not DFT (70 atoms): 1 s on one shared H100.", "r²SCAN+rVV10 rough relaxation of a proposed minimum in the DFT code, with the learned potential PET-OMat choosing the steps (70 atoms): 1,027 s on 16 vCPUs (AMD EPYC 9755).", "r²SCAN+rVV10 rough relaxation of a proposed saddle across its mode in the DFT code, with the learned potential PET-OMat choosing the steps (70 atoms): 703 s on 16 vCPUs (AMD EPYC 9755)."]}